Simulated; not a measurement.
{"formula": "Mg2Au8Sn", "space_group": "Immm", "property": "Bader charges", "method": {"name": "r²SCAN, with Bader's analysis of the density", "program": "our DFT code", "known_error": "In our tests on over 100 crystals, our DFT code's and VASP's mean charges of an element differed by 0.01 e in the median, and by about 0.3 e at most, in perchlorates, where our DFT code's match a calculation with all the electrons."}, "notes": ["Sites are numbered by element in the order of the structure's list, and are given only where an element's atoms differ by 0.05 e or more.", "A Bader charge is not an oxidation state: in a salt it's usually smaller, and in an alloy it also counts how the atoms share the space.", "Our own script averages the atoms' charges, and gives any maximum of the density on a bond between two like atoms of a non-metal or metalloid to those atoms.", "Electrons between the atoms, as in an electride, count as an atom's unless the density has a maximum there.", "The values leave out spin–orbit coupling."], "structure": {"cell": {"a": 4.556, "b": 6.785, "c": 13.087}, "sites": [["Mg", "4i", 0, 0, 0.1931], ["Au", "4g", 0, 0.2082, 0], ["Au", "4j", 0.5, 0, 0.3285], ["Au", "8l", 0, 0.2884, 0.3565], ["Sn", "2c", 0.5, 0.5, 0]], "relaxed_in": "r²SCAN", "starting_structure": "a calculated one from the Alexandria database"}, "values": {"mean_charges_e": {"Mg": 1.65, "Au": -0.52, "Sn": 0.89}, "charges_of_unlike_sites_e": {"Au1": -0.45, "Au2": -0.42, "Au3": -0.61}, "mean_basin_volumes_Å3": {"Mg": 5.6, "Au": 21.9, "Sn": 16.3}}, "ground_state": {"method": "r²SCAN", "program": "our DFT code", "energy_above_hull_meV_per_atom": 73, "magnetic_order": "none"}, "notes_on_the_results": {"notes": ["The remaining notes are on the crystal's structure and ground state.", "The crystal's relaxation began in space group C2/m with 11 atoms in the primitive cell, and ended within 0.03 Å of the higher symmetry of space group Immm."]}, "run_times": {"this_property": ["Our DFT code, r²SCAN single point with Bader charges (11 atoms, 480 k-points): 57 s on 4 vCPUs (Intel Xeon)."]}}